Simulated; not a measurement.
{"formula": "K3CaZn2F9", "space_group": "P-3m1", "property": "spin–orbit splittings at the band edges", "method": {"name": "r²SCAN with spin–orbit coupling", "program": "dft", "known_error": "In our tests on 11 semiconductors with no atom heavier than tellurium, r²SCAN's split-off energies were typically 5% under the measured ones (in Carrier and Wei, arXiv:cond-mat/0403409), while its gaps are usually too narrow, and its spin splittings have had only one test against measurement (Sakano et al., arXiv:1205.3005)."}, "notes": ["The bands, and so the gap, were made self-consistent with spin–orbit coupling, with no atom moved.", "The crystal has an inversion, which with time reversal keeps every level twofold, so no band's spins are split.", "The remaining notes are on the crystal's structure and ground state.", "The gap of a halide in r²SCAN is typically 25 to 35% too narrow, by our tests."], "values": {"r²SCAN_gap_without_the_coupling_eV": 5.53, "r²SCAN_gap_with_the_coupling_eV": 5.53, "valence_top_at": "L", "conduction_bottom_at": "Γ", "valence_spin_splitting_meV": 0, "valence_spin_splitting_coefficient_α_eV_Å": 0, "conduction_spin_splitting_meV": 0, "conduction_spin_splitting_coefficient_α_eV_Å": 0}, "structure": {"cell": {"a": 5.872, "c": 7.26}, "sites": [["K", "1a", 0, 0, 0], ["K", "2d", "1/3", "2/3", 0.3183], ["Ca", "1b", 0, 0, 0.5], ["Zn", "2d", "1/3", "2/3", 0.8419], ["F", "3e", 0.5, 0, 0], ["F", "6i", 0.1733, 0.8267, 0.6808]], "relaxed_in": "r²SCAN", "starting_structure": "a calculated one from the Alexandria database"}, "ground_state": {"method": "r²SCAN", "program": "dft", "energy_above_hull_meV_per_atom": 16, "magnetic_order": "none"}, "notes_on_the_results": {"notes": ["Without the coupling, neither edge is a threefold level that lies clear of the other bands, so no split-off energy is given."]}, "run_times": {"this_property": ["r²SCAN+SOC single point with band energies (15 atoms, 4×4×4 k-mesh, with a search for the band edges over many further k-points): 9 s on 16 vCPUs (Intel Xeon)."]}}